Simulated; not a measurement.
{"formula": "In3AlSb4", "space_group": "P-43m", "property": "point defect", "of": {"defect": "C on Sb's site"}, "method": {"name": "HSE06 supercell at one k-point, with the atoms held where r²SCAN+rVV10 left them after a search in PBEsol, and corrected for its size", "program": "VASP 6.6.1, with our DFT code for the band gap and the permittivities, and pydefect 0.10.1 for the correction", "known_error": "Only two deep acceptors' levels were checked, which were 0.06 and 0.13 eV deeper than measured."}, "notes": ["Charges from +1 to −1 were calculated, in a supercell of 48 atoms whose images lie 11.1 Å apart. There, at one mean-value k-point, away from Γ, VASP relaxed eight defect structures with PBEsol, and then, with r²SCAN+rVV10, the best at each charge that the defect held. A relaxation stops, often at its first step in the second functional, once it is predicted to gain under 4 meV more in the first or 8 meV in the second, and that gain is counted. One that runs out of steps may have up to 50 meV left. The size correction (after Kumagai and Oba) uses a static permittivity of 15.2.", "Only the nearest neighbours are listed, so longer bonds may be left out.", "A shallow level's depth isn't the hybrid's own, since the model takes its mass and permittivity from the study in r²SCAN.", "The remaining notes are on the crystal's structure and ground state.", "Without spin–orbit coupling, a narrow gap in r²SCAN+rVV10 of a compound of Sb, Te, Hg or Tl can be too wide as well as too narrow.", "With spin–orbit coupling a gap in r²SCAN+rVV10 is usually too narrow, so it needn't be nearer the real one than the gap without."], "caution": "Some of these results are doubtful; see the notes after them.", "values": {"host_band_gap_eV": 0.84, "stable_charges": [0, -1], "transition_levels": [{"charges": "0/-1", "above_valence_band_eV": 0.03, "below_conduction_band_eV": 0.81, "kind": "shallow acceptor"}]}, "structure": {"cell": {"a": 6.427}, "sites": [["In", "3c", 0, 0.5, 0.5], ["Al", "1a", 0, 0, 0], ["Sb", "4e", 0.2415, 0.2415, 0.2415]], "relaxed_in": "r²SCAN+rVV10", "starting_structure": "an ordered model of a disordered alloy, made by putting other elements into a structure from the Materials Project or the Crystallography Open Database and relaxing it with the learned potential PET-OMat"}, "ground_state": {"method": "r²SCAN+rVV10", "program": "our DFT code", "energy_above_hull_meV_per_atom": 6, "magnetic_order": "none"}, "notes_on_the_results": {"notes": ["VASP then ran HSE06 on two of the defect's structures and on the perfect cell, with the atoms held. Those are the states that were stable in r²SCAN or might become so, and the hybrid hasn't tested any other charge. The valence-band top is the perfect cell's highest level, moved by r²SCAN's step from its k-point to the true top, and the gap of 0.8 eV is HSE06's by our DFT code. These values leave out spin–orbit coupling, which narrows the ground state's gap by 0.21 eV.", "As the Fermi level rises through the gap, the defect's charge goes from 0 to −1. (0/−1) is shallow: no deeper state of its hole was found, and a hydrogen-like model with a calculated band mass of 0.42 free-electron masses binds it by roughly 0.025 eV. No positive state was found to be stable in the gap.", "Counting from the valence-band top, the study from r²SCAN+rVV10's energies, in the same gap, has (0/−1) shallow, about 0.025 eV from the valence-band top by a hydrogen-like model.", "At a charge of −1, it has 1 Al at 2.01 Å and 3 In at 2.27 Å, where Sb had 1 Al at 2.69 Å and 3 In at 2.82 Å.", "In HSE06 some of the charge is in a band at a charge of 0, so that state is left out.", "These further numbers aren't settled. A state at a charge of 0 isn't counted, since some of the charge is in a band. If it is counted, then by HSE06's own states, at 0 and −1, (0/−1) lies 0.23 eV inside the valence band. The energy of so spread a hole depends on the cell. At its one k-point, the perfect crystal's highest filled level lies 0.55 eV below the valence-band top, and the hole gains up to 0.08 eV by exchange with itself.", "The remaining notes are on the crystal's structure and ground state.", "Another structure of this formula, one built by analogy with a form of In₃GaSb₄, in space group I-42m, lies 5 meV per atom below the crystal."]}, "run_times": {"this_property": ["Our DFT code, r²SCAN single point, 2 runs (8 atoms): 11 s (32 k-points) and 18 s (128 k-points) on 4 vCPUs (Intel Xeon).", "Our DFT code, r²SCAN single point with band energies, 3 runs (8 atoms, 5×5×5 k-mesh): from 14 s (bands at 4 k-points) to 20 s (bands at 36 k-points) on 4 vCPUs (Intel Xeon), summing to 49 s.", "Our DFT code, HSE06 single point with band energies (8 atoms, 54 k-points, bands at 2 k-points): 29 s on 16 vCPUs (AMD EPYC).", "Our DFT code, r²SCAN DFPT Γ-point phonons, permittivity and Born charges with their ground state (8 atoms, 128 k-points, 128-point k-mesh for the density and further k-points of its own for the field's response): 39 s on 16 vCPUs (AMD EPYC).", "pydefect, finite-size charge corrections, 8 runs: 2 to 3 s each on 4 vCPUs (Intel Xeon), summing to 19 s.", "Its runs, timed or not, include those on the perfect crystal, and the semilocal search for the defect's structures."]}}